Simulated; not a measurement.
{"formula": "La6Sb5S", "space_group": "C2/m", "property": "plasma frequency and Fermi velocity", "method": {"name": "r²SCAN+rVV10", "program": "The DFT code and BoltzTraP2 26.3.1", "known_error": "In our tests on 28 metals, its plasma frequencies missed the measured ones by 13% in the median and were mostly too high, most of all in the magnets Fe and FeSn, at 1.7 and 2.6 times the measured."}, "notes": ["BoltzTraP2 interpolated the bands from 1106 irreducible k-points. The sums over the Fermi surface are at 300 K, without spin–orbit coupling. The plasma frequency is Drude's, unscreened. All electrons are taken to have one mean free path λ, which isn't calculated. Correlations that make electrons heavier are left out."], "structure": {"cell": {"a": 7.88, "b": 13.624, "c": 7.875, "beta": 109.46}, "sites": [["La", "4i", 0.2579, 0, 0.7474], ["La", "8j", 0.2434, 0.3379, 0.7444], ["Sb", "2a", 0, 0, 0], ["Sb", "4g", 0, 0.3299, 0], ["Sb", "4h", 0, 0.1661, 0.5], ["S", "2d", 0, 0.5, 0.5]], "relaxed_in": "r²SCAN+rVV10", "starting_structure": "a calculated one from the Alexandria database"}, "values": {"plasma_frequency_eV": 2.59, "rms_fermi_velocity_1e5_m_per_s": 6.11, "resistivity_times_mean_free_path_1e-16_ohm_m2": 45.0, "lowest_plasma_frequency_eV": 2.49, "highest_plasma_frequency_eV": 2.72, "resistivity_times_mean_free_path_along_best_axis_1e-16_ohm_m2": 41.3, "resistivity_times_mean_free_path_along_worst_axis_1e-16_ohm_m2": 48.4}, "ground_state": {"method": "r²SCAN+rVV10", "program": "dft", "energy_above_hull_meV_per_atom": 15, "magnetic_order": "none"}, "notes_on_the_results": {"notes": ["The plasma frequency is 2.72 eV at 13° from [101], 2.57 at 13° from [10−1] and 2.49 along b, with a root mean square of 2.59. On their own k-mesh, these sums have 0.23 states per eV and atom at the Fermi level.", "The resistivity times λ is 41.3 × 10⁻¹⁶ Ω m² at 18° from the normal to the bc plane, 46.1 at 18° from c and 48.4 along b, with a harmonic mean of 45.0."]}, "run_times": {"this_property": ["r²SCAN+rVV10 single point with band energies, 7 runs (12 atoms, 5×5×5 k-mesh): from 15 s (bands at 64 k-points) to 81 s (bands at 1,106 k-points) on 16 vCPUs (AMD EPYC), summing to 4.6 min.", "BoltzTraP2, band interpolation and Boltzmann transport, 4 runs (12 atoms, 3 bands): from 2 s (165 irreducible k-points) to 6 s (1,106 irreducible k-points) on 4 vCPUs (Intel Xeon), summing to 14 s.", "Together these used 74 vCPU-minutes."]}}